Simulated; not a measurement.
{"formula": "BaCa(CO3)2", "space_group": "P2_1/m", "property": "a calculation that gave no result", "of": {"calculation": "the study of a defect", "settings": {"put": "Cr", "on": "Ca", "light": true}}, "method": {"name": "the study of a defect, for the crystal as relaxed in r²SCAN", "program": "VASP 6.6.1"}, "notes": ["The remaining notes are on the crystal's structure and ground state.", "The gap in r²SCAN is typically 20 to 30% too narrow, by our tests."], "structure": {"cell": {"a": 6.541, "b": 5.249, "c": 8.094, "beta": 106.21}, "sites": [["Ba", "2e", 0.2102, 0.25, 0.3518], ["Ca", "2e", 0.3038, 0.25, 0.8767], ["C", "2e", 0.7478, 0.25, 0.399], ["C", "2e", 0.7531, 0.25, 0.8854], ["O", "2e", 0.64, 0.25, 0.5085], ["O", "2e", 0.9374, 0.25, 0.8638], ["O", "4f", 0.1923, 0.5382, 0.6538], ["O", "4f", 0.3475, 0.5394, 0.1064]], "relaxed_in": "r²SCAN", "starting_structure": "a measured one from the Crystallography Open Database"}, "ground_state": {"method": "r²SCAN", "program": "our DFT code", "energy_above_hull_meV_per_atom": 0, "magnetic_order": "none"}, "notes_on_the_results": {"notes": ["Its levels aren't settled, since at a charge of +4 and +2 a run didn't finish or didn't settle."]}, "run_times": {"this_calculation": ["Our DFT code, r²SCAN single point (20 atoms, 36 k-points): 9 s on 4 vCPUs (AMD EPYC).", "Our DFT code, HSE06 single point with band energies (20 atoms, 24 k-points, bands at 2 k-points): 53 s on 16 vCPUs (AMD EPYC).", "Our DFT code, r²SCAN single point with band energies (20 atoms, 72 k-points, bands at 4 k-points): 15 s on 4 vCPUs (AMD EPYC).", "Our DFT code, r²SCAN DFPT Γ-point phonons, permittivity and Born charges with their ground state (20 atoms, 36 k-points, further k-points of its own for the field's response): 36 s on 16 vCPUs (AMD EPYC)."]}}